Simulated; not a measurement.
{"material": "amorphous SiO₂/largely crystalline HfO₂ with an oxide layer of 50% Cs and 50% Nb", "family": "dipole layers between amorphous silica and largely crystalline hafnia", "design": {"dopant": "Cs", "codopant": "Nb", "share": 50}, "added_cations_1e14_per_cm2": {"Cs": 3.63, "Nb": 3.63}, "method": "Learned potentials made this structure. NEP89 quenched the two films, and PET-MAD relaxed them, and then, with every mass set to 25 u, melted the middle of the stack at 5000 K, held it at 3200 K for 4.5 ps, cooled it to 1400 K in 9 ps and then to 100 K, and relaxed it. r²SCAN at 500 eV (PAW, Γ point, dipole correction) then relaxed it for up to 12 steps, towards 0.12 eV/Å. Atoms tagged 0 stayed where the potentials put them, and those tagged 2 moved as one body. The undoped stacks' and crystalline oxides' values were calculated beforehand in the DFT code, with the same PAW files. A threshold shift is the vacuum step of a blank, which is the same stack with a layer of HfO₂, less this stack's.", "check_against_measurements": "This method missed its check: for six elements, differences between mean shifts were 0.32 V off, where 0.25 was allowed and predicting no change gives 0.44. That supports a large change's direction, and not its size. The other quantities are unchecked. No measured shift was compared for Cs. No measured shift was compared for Nb.", "limits": "There is no silicon channel, gate metal or fixed charge, and the layer was put at the interface by hand. The potentials have no explicit long-range electrostatics. PET-MAD's energies favour large dipoles more than r²SCAN's do, so it probably exaggerates differences between layers. The slab's free faces can set its gap. The melt's height is fixed by an assumed volume for each oxide, which the added thickness mostly repeats.", "note": "This is one small glass. Its step scatters from glass to glass by 0.6 to 1.2 V, depending on the layer, so only the mean of many is a prediction. A state's shares are as the DFT code divides it among the atoms, and another division would give other shares.", "zero_of_the_shifts": "The blank only adds HfO₂ to HfO₂, which should shift nothing, yet its vacuum step lies 0.26 ± 0.05 V from that of the stack with no layer, for an unknown cause. So the zero of these shifts is unsure by about that much, and those from the blank were mostly more negative than the measured ones.", "threshold_shift_of_all_cells_V": {"mean": -1.12, "standard_error": 0.103, "cells": 126, "mean_from_the_stack_with_no_layer": -0.86}, "r2SCAN": {"vacuum_step_hafnia_less_silica_eV": -0.267, "slab_gap_eV": 2.772, "highest_filled_state_shares": {"O": 0.94, "Si": 0.0, "Hf": 0.05, "Nb": 0.0, "Cs": 0.01}, "lowest_empty_state_shares": {"O": 0.34, "Si": 0.02, "Hf": 0.02, "Nb": 0.62, "Cs": 0.0}, "threshold_shift_V": -1.408, "largest_force_left_eV_per_angstrom": 0.154, "dopants": {"Cs": {"effective_coordination_number": 6.01, "oxygen_bond_angstrom": 3.129, "share_of_its_oxygens_on_Si": 0.54, "share_of_its_oxygens_on_Hf": 0.5}, "Nb": {"effective_coordination_number": 4.71, "oxygen_bond_angstrom": 1.918, "share_of_its_oxygens_on_Si": 0.35, "share_of_its_oxygens_on_Hf": 0.7}}, "Si_O_Si_bridges": 42, "oxygens_on_one_Si": 13, "O_O_bonds": 0}, "structure_from_the_learned_potentials": {"cell_angstrom": [10.5, 10.5, 30.0], "elements": "O O O Si O O O Si Si Si O O O O Si O O O O O O O O O O Si Si O O O Si Si O Si O O Si O O O Si Si Si O Si O O Si O O O O O O O O Si O Si O O Si Si O Si O Si Si O Si O O O Hf O O Hf O O Hf O O O Hf O O Hf Hf Hf O O Hf Hf O O O Hf Hf O O O O O O O Hf O Hf Hf Hf O O O O O O O Hf O O Hf O O Hf O Hf O O O Hf Hf O Hf O O O O O O O O Hf Hf O Nb O Cs O Cs Cs Cs O O O O O O Nb Nb O O Nb O O", "tags": "10011101101011011000001010011010111000100000101001110010001011000011011122122111111212222111221121222212211112121222111122112111111121211222212111111111111111111111", "positions_angstrom": [[6.681, 1.138, 11.617], [8.244, 7.063, 5.048], [1.873, 1.411, 6.868], [3.343, 7.289, 13.11], [1.693, 4.589, 11.925], [2.363, 6.152, 10.017], [1.326, 9.439, 7.137], [5.954, 6.27, 10.164], [9.728, 2.714, 9.458], [7.905, 9.722, 8.344], [9.63, 4.605, 12.266], [9.821, 8.393, 6.326], [5.044, 7.67, 10.021], [8.488, 6.743, 13.366], [4.308, 3.884, 6.257], [3.008, 8.301, 11.855], [5.887, 2.789, 9.63], [9.495, 9.501, 8.673], [7.973, 9.884, 5.133], [5.726, 4.216, 5.533], [7.394, 2.097, 5.401], [3.8, 10.243, 7.362], [4.644, 7.898, 13.835], [7.485, 3.846, 7.45], [7.194, 5.873, 9.121], [7.238, 3.66, 5.837], [0.405, 1.994, 6.617], [0.282, 2.646, 10.699], [6.714, 6.421, 11.606], [1.698, 5.361, 7.604], [3.569, 0.489, 17.56], [2.68, 9.256, 7.984], [3.27, 3.51, 10.468], [3.932, 8.75, 10.589], [8.382, 1.973, 9.931], [7.784, 0.582, 7.463], [1.443, 4.853, 6.073], [3.001, 4.612, 5.562], [3.688, 5.877, 12.378], [8.394, 4.509, 5.058], [8.338, 4.94, 8.308], [3.43, 1.327, 7.257], [1.965, 6.646, 8.543], [0.536, 7.417, 8.6], [6.482, 10.079, 11.214], [4.382, 4.26, 7.861], [9.389, 4.305, 9.333], [0.031, 8.687, 7.729], [7.431, 8.528, 7.305], [2.769, 9.414, 9.619], [4.864, 9.971, 11.108], [7.092, 9.198, 12.417], [0.649, 3.451, 5.98], [0.347, 5.81, 5.27], [7.136, 9.741, 9.752], [4.195, 2.248, 6.17], [9.213, 5.822, 5.585], [9.158, 5.789, 7.212], [3.104, 5.06, 11.046], [9.852, 1.128, 5.737], [4.079, 9.497, 17.258], [0.419, 3.653, 11.978], [8.248, 0.815, 5.909], [3.086, 7.684, 7.924], [8.273, 8.459, 5.89], [10.147, 2.132, 8.012], [1.179, 6.747, 15.371], [4.401, 3.359, 9.254], [3.798, 1.894, 8.729], [7.013, 2.422, 10.682], [10.447, 7.699, 15.87], [4.801, 5.139, 10.183], [9.262, 0.991, 22.676], [5.339, 9.828, 23.377], [4.892, 7.505, 18.833], [4.065, 2.685, 24.574], [5.538, 6.149, 23.064], [8.912, 3.327, 19.632], [9.916, 7.772, 18.845], [2.329, 4.055, 20.908], [5.154, 6.604, 16.438], [2.266, 6.254, 16.423], [3.181, 9.537, 20.693], [2.958, 7.711, 24.32], [7.569, 5.587, 19.199], [1.17, 4.361, 22.881], [5.432, 2.615, 23.034], [7.892, 0.949, 24.212], [0.501, 6.358, 22.864], [7.339, 8.282, 18.217], [6.432, 0.178, 16.106], [7.883, 4.52, 20.897], [2.718, 4.364, 24.183], [3.519, 9.666, 24.769], [9.02, 3.76, 22.41], [7.471, 6.532, 21.939], [0.1, 2.56, 23.141], [8.627, 4.109, 17.919], [6.138, 8.097, 23.866], [6.987, 5.936, 24.561], [3.924, 4.268, 22.538], [6.453, 4.334, 22.657], [10.031, 5.571, 17.8], [8.852, 9.47, 24.174], [1.264, 8.306, 23.411], [8.95, 7.23, 17.219], [7.836, 5.561, 16.533], [4.907, 3.252, 19.175], [6.658, 7.469, 20.194], [8.113, 7.57, 23.735], [6.336, 3.189, 20.476], [9.261, 2.618, 24.694], [1.171, 2.41, 21.276], [1.587, 2.694, 24.746], [1.689, 6.12, 24.625], [1.242, 0.702, 23.206], [3.483, 2.438, 20.289], [5.773, 8.467, 16.994], [9.991, 5.764, 20.962], [2.261, 7.154, 18.975], [10.35, 9.799, 22.612], [3.992, 7.738, 22.662], [2.257, 0.66, 18.44], [3.664, 6.048, 17.831], [6.276, 0.006, 24.952], [6.638, 7.673, 13.684], [3.8, 4.891, 19.544], [8.168, 3.876, 14.35], [9.584, 7.933, 22.302], [3.517, 7.629, 20.59], [6.104, 4.802, 15.894], [0.408, 10.207, 20.761], [8.024, 4.262, 24.059], [6.88, 3.064, 17.271], [6.555, 0.887, 22.647], [1.983, 6.321, 21.295], [7.224, 8.175, 15.501], [6.786, 2.701, 24.542], [9.417, 5.994, 24.071], [3.942, 0.889, 22.698], [4.143, 5.977, 24.583], [2.102, 0.67, 20.451], [2.818, 1.085, 24.345], [1.28, 4.55, 19.287], [0.519, 6.277, 19.483], [4.609, 4.224, 17.238], [3.511, 1.598, 12.953], [6.263, 5.585, 14.012], [9.063, 10.484, 14.673], [10.432, 7.712, 11.508], [8.073, 0.53, 19.84], [5.178, 6.405, 21.032], [1.976, 7.314, 14.03], [5.63, 2.966, 14.905], [0.396, 5.372, 14.845], [6.186, 9.003, 21.24], [9.795, 3.042, 16.393], [5.626, 1.785, 16.324], [9.971, 3.792, 14.751], [3.719, 1.293, 16.114], [0.403, 2.738, 13.406], [7.768, 5.116, 12.782], [7.18, 3.681, 11.658], [4.874, 1.363, 18.242]]}, "structure_after_r2SCAN": {"cell_angstrom": [10.5, 10.5, 30.0], "elements": "O O O Si O O O Si Si Si O O O O Si O O O O O O O O O O Si Si O O O Si Si O Si O O Si O O O Si Si Si O Si O O Si O O O O O O O O Si O Si O O Si Si O Si O Si Si O Si O O O Hf O O Hf O O Hf O O O Hf O O Hf Hf Hf O O Hf Hf O O O Hf Hf O O O O O O O Hf O Hf Hf Hf O O O O O O O Hf O O Hf O O Hf O Hf O O O Hf Hf O Hf O O O O O O O O Hf Hf O Nb O Cs O Cs Cs Cs O O O O O O Nb Nb O O Nb O O", "tags": "10011101101011011000001010011010111000100000101001110010001011000011011122122111111212222111221121222212211112121222111122112111111121211222212111111111111111111111", "positions_angstrom": [[6.678, 1.191, 11.606], [8.244, 7.063, 5.048], [1.873, 1.411, 6.868], [3.582, 7.223, 13.101], [1.786, 4.638, 11.849], [2.426, 6.169, 9.996], [1.326, 9.439, 7.137], [6.013, 6.286, 10.172], [9.763, 2.726, 9.453], [7.905, 9.722, 8.344], [9.803, 4.442, 12.352], [9.821, 8.393, 6.326], [5.112, 7.69, 10.009], [8.722, 6.796, 13.13], [4.308, 3.884, 6.257], [3.134, 8.233, 11.875], [5.945, 2.806, 9.612], [9.495, 9.501, 8.673], [7.973, 9.884, 5.133], [5.726, 4.216, 5.533], [7.394, 2.097, 5.401], [3.8, 10.243, 7.362], [4.91, 7.827, 13.75], [7.485, 3.846, 7.45], [7.222, 5.89, 9.095], [7.238, 3.66, 5.837], [0.405, 1.994, 6.617], [0.405, 2.645, 10.598], [6.792, 6.407, 11.593], [1.698, 5.361, 7.604], [4.4, 0.243, 17.511], [2.68, 9.256, 7.984], [3.36, 3.51, 10.47], [4.001, 8.753, 10.598], [8.442, 1.974, 9.962], [7.784, 0.582, 7.463], [1.443, 4.853, 6.073], [3.001, 4.612, 5.562], [3.844, 5.805, 12.362], [8.394, 4.509, 5.058], [8.338, 4.94, 8.308], [3.43, 1.327, 7.257], [1.965, 6.646, 8.543], [0.536, 7.417, 8.6], [6.526, 10.127, 11.214], [4.382, 4.26, 7.861], [9.396, 4.309, 9.329], [0.031, 8.687, 7.729], [7.431, 8.528, 7.305], [2.814, 9.399, 9.63], [4.906, 9.981, 11.141], [7.226, 9.252, 12.349], [0.649, 3.451, 5.98], [0.347, 5.81, 5.27], [7.126, 9.792, 9.73], [4.195, 2.248, 6.17], [9.213, 5.822, 5.585], [9.158, 5.789, 7.212], [3.211, 5.077, 11.005], [9.852, 1.128, 5.737], [4.928, 9.245, 17.249], [0.612, 3.589, 11.906], [8.248, 0.815, 5.909], [3.086, 7.684, 7.924], [8.273, 8.459, 5.89], [10.147, 2.132, 8.012], [1.687, 6.497, 15.476], [4.449, 3.343, 9.241], [3.798, 1.894, 8.729], [7.068, 2.457, 10.685], [11.028, 7.458, 16.11], [4.847, 5.166, 10.139], [10.193, 0.579, 22.702], [6.27, 9.416, 23.402], [5.667, 7.088, 18.917], [4.996, 2.273, 24.6], [6.469, 5.736, 23.09], [9.759, 3.023, 19.511], [10.743, 7.394, 19.132], [3.259, 3.677, 20.919], [5.618, 6.293, 16.483], [2.817, 5.92, 16.438], [4.108, 9.148, 20.693], [3.889, 7.298, 24.346], [8.53, 5.387, 19.265], [2.101, 3.949, 22.907], [6.363, 2.203, 23.06], [8.823, 0.536, 24.238], [1.432, 5.945, 22.89], [8.102, 8.038, 18.289], [7.402, 0.474, 15.59], [8.826, 4.169, 20.915], [3.649, 3.952, 24.209], [4.45, 9.253, 24.795], [9.919, 3.324, 22.41], [8.398, 6.141, 21.955], [1.031, 2.147, 23.167], [9.33, 3.849, 17.857], [7.069, 7.684, 23.892], [7.918, 5.524, 24.587], [4.856, 3.856, 22.564], [7.384, 3.922, 22.683], [10.834, 5.231, 17.874], [9.783, 9.057, 24.2], [2.195, 7.894, 23.437], [9.702, 6.906, 17.557], [8.445, 5.468, 16.669], [5.785, 2.937, 19.128], [7.527, 7.116, 20.267], [9.044, 7.158, 23.761], [7.255, 2.918, 20.384], [10.192, 2.206, 24.719], [2.083, 2.043, 21.269], [2.518, 2.282, 24.772], [2.62, 5.707, 24.651], [2.173, 0.29, 23.231], [4.416, 2.072, 20.288], [6.407, 8.003, 17.159], [10.94, 5.239, 21.019], [3.048, 6.853, 19.049], [11.281, 9.386, 22.638], [4.923, 7.326, 22.688], [3.123, 0.355, 18.458], [4.229, 5.59, 17.873], [7.207, -0.407, 24.978], [6.89, 7.74, 13.636], [4.735, 4.569, 19.625], [8.468, 4.025, 14.438], [10.528, 7.512, 22.316], [4.406, 7.234, 20.639], [6.736, 4.669, 15.896], [1.34, 9.833, 20.788], [8.955, 3.85, 24.085], [7.533, 2.953, 17.221], [7.486, 0.475, 22.673], [2.878, 5.898, 21.314], [7.455, 8.177, 15.438], [7.717, 2.288, 24.568], [10.348, 5.582, 24.097], [4.873, 0.477, 22.724], [5.074, 5.564, 24.609], [3.031, 0.289, 20.479], [3.749, 0.672, 24.37], [2.339, 4.246, 19.149], [1.389, 5.871, 19.54], [5.245, 3.883, 17.228], [3.908, 1.881, 13.111], [6.608, 5.627, 14.056], [10.094, 10.228, 15.223], [10.65, 8.062, 11.539], [8.936, 0.213, 19.939], [6.101, 6.022, 21.078], [2.324, 7.229, 14.144], [6.109, 2.993, 14.823], [0.828, 5.212, 14.847], [7.073, 8.639, 21.334], [10.279, 2.846, 16.198], [6.296, 1.708, 16.142], [10.304, 3.712, 14.602], [4.418, 0.988, 16.042], [0.732, 2.627, 13.278], [7.954, 5.136, 12.763], [7.285, 3.721, 11.64], [5.726, 1.093, 18.11]]}, "run_times": ["melt and quench of 2 cells with the learned potential PET-MAD, 64 runs (164 atoms): 2,175 to 7,073 s each on 4 vCPUs (AMD EPYC, Intel Xeon).", "r²SCAN relaxation, 127 runs (164 atoms): 113 to 1,420 s each on 16 vCPUs (AMD EPYC, Intel Xeon).", "HSE06 single point, 4 runs (164 atoms): 481 to 994 s each on 16 vCPUs (AMD EPYC, Intel Xeon)."]}